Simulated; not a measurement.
{"formula": "CaB3O4(OH)3·H2O", "space_group": "P2_1/c", "property": "Bader charges", "method": {"name": "r²SCAN, with Bader's analysis of the density", "program": "our DFT code", "known_error": "In our tests on over 100 crystals, our DFT code's and VASP's mean charges of an element differed by 0.01 e in the median, and by about 0.3 e at most, in perchlorates, where our DFT code's match a calculation with all the electrons."}, "notes": ["Sites are numbered by element in the order of the structure's list, and are given only where an element's atoms differ by 0.05 e or more.", "A Bader charge is not an oxidation state: in a salt it's usually smaller, and in an alloy it also counts how the atoms share the space.", "Our own script averages the atoms' charges, and gives any maximum of the density on a bond between two like atoms of a non-metal or metalloid to those atoms.", "The remaining notes are on the crystal's structure and ground state.", "The gap in r²SCAN is typically 20 to 30% too narrow, by our tests."], "values": {"mean_charges_e": {"Ca": 1.68, "H": 0.62, "B": 2.43, "O": -1.51}, "charges_of_unlike_sites_e": {"O1": -1.63, "O2": -1.4, "O3": -1.64, "O4": -1.44, "O5": -1.61, "O6": -1.62, "O7": -1.27, "O8": -1.47}, "mean_basin_volumes_Å3": {"Ca": 11.9, "H": 1.7, "B": 1.3, "O": 14.3}}, "structure": {"cell": {"a": 6.054, "b": 11.251, "c": 8.78, "beta": 111.47}, "sites": [["Ca", "4e", 0.2332, 0.2058, 0.1335], ["H", "4e", 0.1785, 0.6058, 0.2983], ["H", "4e", 0.2077, 0.031, 0.5803], ["H", "4e", 0.2843, 0.527, 0.5175], ["H", "4e", 0.3627, 0.0781, 0.4144], ["H", "4e", 0.4823, 0.0305, 0.8206], ["B", "4e", 0.0077, 0.0533, 0.7229], ["B", "4e", 0.1858, 0.7105, 0.6682], ["B", "4e", 0.336, 0.6693, 0.9652], ["O", "4e", 0.0137, 0.1464, 0.8442], ["O", "4e", 0.0409, 0.5646, 0.3022], ["O", "4e", 0.1853, 0.7458, 0.0236], ["O", "4e", 0.2103, 0.081, 0.6728], ["O", "4e", 0.2203, 0.5553, 0.9142], ["O", "4e", 0.3585, 0.7321, 0.8175], ["O", "4e", 0.3795, 0.017, 0.1144], ["O", "4e", 0.4266, 0.1586, 0.4137]], "relaxed_in": "r²SCAN", "starting_structure": "a calculated one from the Materials Project"}, "ground_state": {"method": "r²SCAN", "program": "our DFT code", "energy_above_hull_meV_per_atom": 3, "magnetic_order": "none"}, "run_times": {"this_property": ["Our DFT code, r²SCAN single point with Bader charges (68 atoms, 90 k-points): 44 s on 16 vCPUs (AMD EPYC)."]}}